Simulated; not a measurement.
{"formula": "AcPuO5", "space_group": "Immm", "property": "band gap", "method": {"name": "HSE06, without phonons or spin–orbit coupling", "program": "dft", "known_error": "We have no test on such magnets, and in our tests on four magnetic dioxides of actinides HSE06 missed the measured gap by 0.3 eV on average."}, "notes": ["Whether the gap is direct is judged in the zone of the magnetic cell, which is twice as large as the crystal's primitive cell and folds its bands.", "Spin–orbit coupling, which is left out, splits a partly filled f shell, and may change this gap markedly.", "The remaining notes are on the crystal's structure and ground state.", "A partly filled 5f shell has several states in r²SCAN, and a calculation can end in one that is up to 0.1 eV per atom above the lowest, with another gap and another ranking of the magnetic orders.", "r²SCAN puts the filled 5f levels of plutonium too high and the empty ones too low, so the real gap may be much wider than r²SCAN's, as it was by 1.5 to 2 eV in our tests of three dioxides.", "r²SCAN can choose the wrong magnetic order, or give one to a crystal that really has none."], "caution": "The crystal's structure or ground state is in some doubt; see the notes after the results.", "values": {"band_gap_eV": 2.95, "gap_type": "indirect", "least_direct_gap_eV": 3.06, "band_gap_with_spin_orbit_eV": null}, "structure": {"cell": {"a": 4.232, "b": 6.774, "c": 8.724}, "sites": [["Ac", "2a", 0, 0, 0], ["Pu", "2c", 0.5, 0.5, 0], ["O", "2d", 0.5, 0, 0.5], ["O", "4h", 0, 0.2951, 0.5], ["O", "4i", 0, 0, 0.2859]], "relaxed_in": "r²SCAN", "starting_structure": "a guess, made by putting other elements into another crystal's structure, and relaxing or resizing it with learned potentials"}, "ground_state": {"method": "r²SCAN", "program": "dft", "energy_above_hull_meV_per_atom": 41, "band_gap_eV": 1.62, "band_gap_with_spin_orbit_eV": 1.22, "magnetic_order": "antiferromagnetic"}, "notes_on_the_results": {"notes": ["HSE06 with spin–orbit coupling isn't set up here for magnets. The change that the coupling makes in r²SCAN would leave a gap of 2.55 eV, but what it does to this partly filled shell there needn't hold in HSE06.", "The remaining notes are on the crystal's structure and ground state.", "Another structure of this formula, one from Alexandria in space group C2/c, lies 29 meV per atom below the crystal.", "The ground state's moments on plutonium are the spins alone, without the orbital moments that spin–orbit coupling brings. The real moments on plutonium, and their order, may be quite different, or they may vanish."]}, "run_times": {"this_property": ["HSE06 single point with band energies, 2 runs (14 atoms, 45 k-points, bands at 7 k-points, spin-polarised): 14 min each on 32 vCPUs (Intel Xeon).", "PBEsol+U single point, 2 runs (14 atoms, 12 k-points, spin-polarised): 17 to 18 s each on 4 vCPUs (Intel Xeon).", "PBEsol+U search for the lowest filling of the orbitals (14 atoms, 12 k-points, spin-polarised, light settings): 42 s on 4 vCPUs (Intel Xeon).", "Together these used 15 vCPU-hours."]}}